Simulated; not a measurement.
{"title": "Ligand's removal by a hydrogen atom, on α-cristobalite SiO₂(101) with 4.9 single silanols per nm²: first SiHCl₃ binds at O–H and loses Cl as HCl; and in this step an H atom takes the grafted group's Cl, as HCl", "sort": "ligand's removal by a hydrogen atom", "process": "Steps of this sort occur in a plasma's half-cycle of atomic layer deposition. These molecules and this surface are one of many combinations that were calculated for comparison, and need not be a working process.", "equation": "O–SiHCl₂* + H → O–SiHCl* + HCl", "notation": "A star marks what is bound to the surface. The atoms before a grafted atom count the surface's hydrogens that its ligands have taken, and it may be bonded to more.", "surface": "α-cristobalite SiO₂(101) with 4.9 single silanols per nm², carrying the product of O–H* + SiHCl₃ → O–SiHCl₂* + HCl. Its Si atom is bonded to one O of the face's own", "molecules": ["SiHCl₃, trichlorosilane (TCS)", "H, hydrogen atom", "HCl, hydrogen chloride"], "series": [{"series": "on several surfaces: first SiHCl₃ binds at X–H and loses Cl as HCl; and in this step an H atom takes the grafted group's Cl, as HCl", "what_changes": "the surface", "here": "α-cristobalite SiO₂(101) with 4.9 single silanols per nm²"}, {"series": "on α-cristobalite SiO₂(101) with 4.9 single silanols per nm²: first SiHL₃ binds at O–H and loses L as HL; and in this step an H atom takes the grafted group's L, as HL", "what_changes": "the ligand L", "here": "Cl"}, {"series": "on α-cristobalite SiO₂(101) with 4.9 single silanols per nm²: first a precursor of Si binds at O–H and loses Cl as HCl; and in this step an H atom takes the grafted group's Cl, as HCl", "what_changes": "the rest of the precursor", "here": "SiHCl₃"}], "method": {"slab": "The slab was cut from the bulk crystal, with two sheets of tetrahedra. Its lowest layers are held at the bulk's places, and their cut bonds are capped with H. Its top was annealed with the learned potential PET-MAD-S 1.6, and r²SCAN+rVV10 then chose among several forms. The cell has r²SCAN+rVV10's own lattice constants. For this record DFT relaxed all but the 40 held atoms of the slab's 115 (Si₃₃H₁₆O₆₄Cl₂), in a periodic cell of 12.86 by 12.86 Å at 99° (1.63 nm²) that is 25 Å high. Any DFT that went into making the slab beforehand, as for its lattice constants, was done in our DFT code, another plane-wave PAW code.", "dft": "Plane-wave PAW DFT in VASP 6.6.1, with a cutoff of 500 eV, the Γ point alone, Gaussian smearing of 0.01 eV and a dipole correction. Each gas is one molecule in a box, at the same cutoff. The PAW datasets are VASP's Cl_h, H_GW, O_GW_new and Si, whose projectors are applied in real space on slabs. Structures were converged on r²SCAN+rVV10's own forces, to 0.03 eV/Å unless a doubt says otherwise, by our optimiser, in which a learned potential only chooses the next point. Each energy is then a single point from a fresh start, with its total moment held at a whole number. Where a closed shell on a slab had orbitals that polarise easily, or a narrow gap, a start with opposed moments was tried too, and a triplet if that won, if the gap was narrow or, in r²SCAN+rVV10, if one atom had filled and empty levels close together. A molecule with a small gap was tried at other total moments. Other methods began from r²SCAN+rVV10's moments, and on a slab kept an open shell's total. The lowest state is given, and that search can miss a lower one. The values in HSE06-D3(BJ), rev-vdW-DF2 and RPBE are such single points on r²SCAN+rVV10's structures, and not those methods' own minima or saddles. RPBE has no dispersion term, so can put a state that dispersion binds, as it does a large adsorbed molecule, far too high. Short launches in RPBE start each run, seed its spins, and print the charges of r²SCAN+rVV10's orbitals, which they then hold still. Their energies and forces, of which VASP can warn, aren't used.", "search": "The radical was set down by rule at the 2 most open sites, and the path was sought in DFT from there, with no wider search. Each saddle has a negative curvature in DFT, and was followed down on both sides. Another path, or another reaction altogether, may exist.", "clusters": "A value “on a cluster” is the slab's in HSE06-D3(BJ), plus the named method's less HSE06-D3(BJ)'s on H3Cl2OSi, which is cut from each structure around the reacting atoms, with H on its 1 cut bonds. A gas is its own cluster. Those runs are PySCF's, all-electron and scalar-relativistic (X2C), with density fitting and no counterpoise correction. The functionals are in x2c-TZVPPall with added diffuse functions, and the VV10 and rVV10 terms are evaluated on densities that were converged without them. CCSD(T) is on restricted Hartree–Fock orbitals in x2c-TZVPPall, with a frozen core, and without the empty natural orbitals that MP2 and HSE06 hardly fill. MP2 adds those orbitals and the step to x2c-QZVPPall with diffuse functions, without extrapolating. Whatever the cluster leaves out, such as most of a molecule's binding by dispersion, stays the hybrid's. As a test of the cut, the change from r²SCAN+rVV10 to HSE06-D3(BJ) in the barrier differs by 0.02 eV between cluster and slab, or 3% of that value. In six other cases, ωB97M-V's values on a cluster lay a mean 0.07 eV (6%) from its values on the whole slab in our DFT code, mostly binding more, and 0.19 eV (25%) for one adsorption.", "zero_point_terms": "They are harmonic, from the vibrations of 6 atoms at and around the reacting bonds, with all the others held. Each is for r²SCAN+rVV10's own states, and needn't suit a method whose value is between others. DFT's are from central differences of 0.03 Å, which soften the turning of an X–H, so that a free H₂'s or HF's reads up to about 200i cm⁻¹. "}, "known_errors": ["This sort of step hasn't been checked against measurements. Where 17 of our saddles' energies from the gas were set against experiments, mostly for small molecules on silicon and metals, r²SCAN+rVV10 was off by 0.38 eV on average (70% of their mean size), and too low in 16. On the same structures the error was 0.30 eV (55%) in rev-vdW-DF2, 0.28 eV (51%) in RPBE. These checks, and any counts of repeated searches, are from calculations in our DFT code, another code. On our DFT code's structures for 81 cases, VASP's barriers and energies differed from that code's by a mean 0.016 eV in r²SCAN+rVV10 (1.4% of their mean size), by 0.009 eV or less in HSE06-D3(BJ) and RPBE (under 1%), and by 0.031 eV in rev-vdW-DF2 (3%). In the 38 quickest of 64 cases that were repeated whole, r²SCAN+rVV10's values differed by a median 0.013 eV (1%). But three of those searches ended with another path or site, and had values up to fourfold, or 1.5 eV, apart.", "In our DFT code, a finer k-mesh moved barriers and reaction energies by under 0.01 eV on average (under 1%), and by 0.17 eV at most.", "Energies are electronic ones, extrapolated to no smearing, with no zero-point, thermal or entropy terms and no spin–orbit coupling. They hold for this slab and coverage, and the slab's size wasn't varied for this case."], "reacting_bonds": {"site_and_mechanism": "at the ligand's Cl", "bonds_to_form": ["H116–Cl115"], "bonds_to_break": ["Si112–Cl115"]}, "outcome": "One saddle was found on the path.", "values": [{"quantity": "barrier", "definition": "The energy of the saddle less that of the path's start.", "eV": {"r²SCAN+rVV10": 0.64, "CCSD(T) on a cluster": 0.97, "HSE06-D3(BJ)": 0.72, "rev-vdW-DF2": 0.45, "RPBE": 0.49, "ωB97M-V on a cluster": 0.94}, "agreement": "The slab's 3 methods with dispersion span 0.27 eV, or 42% of r²SCAN+rVV10's value.", "zero_point_term_to_add_eV": {"r²SCAN+rVV10": 0.02}}, {"quantity": "saddle's energy from the gas", "definition": "The energy of the saddle less that of the reactants apart. It's negative where the saddle lies below the gas's level.", "eV": {"r²SCAN+rVV10": 0.56, "CCSD(T) on a cluster": 0.95, "HSE06-D3(BJ)": 0.7, "rev-vdW-DF2": 0.38, "RPBE": 0.57, "ωB97M-V on a cluster": 0.94}, "agreement": "The slab's 3 methods with dispersion agree on the sign, and span 0.32 eV, or 57% of r²SCAN+rVV10's value. RPBE, without dispersion, has the same sign as r²SCAN+rVV10.", "zero_point_term_to_add_eV": {"r²SCAN+rVV10": 0.05}}, {"quantity": "reverse barrier", "definition": "The energy of the saddle less that of the path's end.", "eV": {"r²SCAN+rVV10": 0.6, "CCSD(T) on a cluster": 0.9, "HSE06-D3(BJ)": 0.71, "rev-vdW-DF2": 0.58, "RPBE": 0.57, "ωB97M-V on a cluster": 0.86}, "agreement": "The slab's 3 methods with dispersion span 0.13 eV, or 22% of r²SCAN+rVV10's value.", "zero_point_term_to_add_eV": {"r²SCAN+rVV10": -0.1}}, {"quantity": "largest rise", "definition": "Each method's own largest rise from one state to a later one, between the reactants and the products, among the states that it calculated. In r²SCAN+rVV10 it's from the path's start to the saddle.", "eV": {"r²SCAN+rVV10": 0.64, "CCSD(T) on a cluster": 0.97, "HSE06-D3(BJ)": 0.72, "rev-vdW-DF2": 0.45, "RPBE": 0.57, "ωB97M-V on a cluster": 0.94}, "agreement": "The slab's 3 methods with dispersion span 0.27 eV, or 42% of r²SCAN+rVV10's value.", "zero_point_term_to_add_eV": {"r²SCAN+rVV10": 0.02}}, {"quantity": "adsorption energy", "definition": "The energy of the path's start less that of the reactants apart. It's negative where the gas binds, before it reacts. That state is only where the aimed path led, and no other place was searched.", "eV": {"r²SCAN+rVV10": -0.07, "CCSD(T) on a cluster": -0.02, "HSE06-D3(BJ)": -0.03, "rev-vdW-DF2": -0.07, "RPBE": 0.08, "ωB97M-V on a cluster": 0.0}, "agreement": "The slab's 3 methods with dispersion agree on the sign, and span 0.04 eV. RPBE, without dispersion, has the opposite sign to r²SCAN+rVV10.", "zero_point_term_to_add_eV": {"r²SCAN+rVV10": 0.03}}, {"quantity": "reaction energy", "definition": "The energy of the products apart less that of the reactants apart. It's negative where the step releases energy. The surface after was relaxed from this path's end, and may not be in its lowest form.", "eV": {"r²SCAN+rVV10": 0.34, "CCSD(T) on a cluster": 0.4, "HSE06-D3(BJ)": 0.36, "rev-vdW-DF2": 0.16, "RPBE": 0.03, "ωB97M-V on a cluster": 0.45}, "agreement": "The slab's 3 methods with dispersion agree on the sign, and span 0.20 eV, or 59% of r²SCAN+rVV10's value.", "zero_point_term_to_add_eV": {"r²SCAN+rVV10": 0.1}}, {"quantity": "reaction energy before anything leaves", "definition": "The energy of the path's end less that of the reactants apart.", "eV": {"r²SCAN+rVV10": -0.03, "CCSD(T) on a cluster": 0.05, "HSE06-D3(BJ)": -0.01, "rev-vdW-DF2": -0.2, "RPBE": 0.0, "ωB97M-V on a cluster": 0.08}, "agreement": "The slab's 3 methods with dispersion agree on the sign, and span 0.19 eV. CCSD(T) on a cluster has the opposite sign to r²SCAN+rVV10. ωB97M-V on a cluster has the opposite sign to r²SCAN+rVV10.", "zero_point_term_to_add_eV": {"r²SCAN+rVV10": 0.15}}, {"quantity": "desorption energy of what leaves", "definition": "The energy of the products apart less that of the path's end. It includes the surface's relaxation afterwards, and no barrier to it was searched for.", "eV": {"r²SCAN+rVV10": 0.37, "CCSD(T) on a cluster": 0.36, "HSE06-D3(BJ)": 0.37, "rev-vdW-DF2": 0.36, "RPBE": 0.03, "ωB97M-V on a cluster": 0.36}, "agreement": "The slab's 3 methods with dispersion agree on the sign, and span 0.01 eV, or 3% of r²SCAN+rVV10's value.", "zero_point_term_to_add_eV": {"r²SCAN+rVV10": -0.05}}], "rate_constants": {"about": "log₁₀ of rates in s⁻¹ over one saddle at one site, by harmonic transition-state theory. Each takes its method's energies, and r²SCAN+rVV10's quantum vibrations of the atoms that the zero-point terms cover, with those under 50 cm⁻¹ raised to that. The spread is that of the methods with dispersion. It isn't the whole error, since tunnelling, other paths, anharmonic motion and the other atoms' entropy are left out. None is given where a barrier is too low for the theory, or from a molecule that the method binds by under 3kT. They haven't been checked against measurements, and aren't rates of growth or etching.", "tables": [{"of": "From the gas over the saddle. It's for a free site and an ideal gas at 1 Torr, and holds while adsorbed molecules mostly desorb again. None is given where they would mostly fill the site.", "rates": [{"celsius": 100, "log10_per_second": {"r²SCAN+rVV10": -2.5, "CCSD(T) on a cluster": -7.7, "HSE06-D3(BJ)": -4.3, "rev-vdW-DF2": 0.0, "RPBE": -2.6, "ωB97M-V on a cluster": -7.7}, "spread_in_decades": 7.7}, {"celsius": 200, "log10_per_second": {"r²SCAN+rVV10": -0.8, "CCSD(T) on a cluster": -4.9, "HSE06-D3(BJ)": -2.2, "rev-vdW-DF2": 1.2, "RPBE": -0.8, "ωB97M-V on a cluster": -4.9}, "spread_in_decades": 6.1}, {"celsius": 300, "log10_per_second": {"r²SCAN+rVV10": 0.3, "CCSD(T) on a cluster": -3.1, "HSE06-D3(BJ)": -0.9, "rev-vdW-DF2": 2.0, "RPBE": 0.3, "ωB97M-V on a cluster": -3.0}, "spread_in_decades": 5.1}, {"celsius": 400, "log10_per_second": {"r²SCAN+rVV10": 1.1, "CCSD(T) on a cluster": -1.8, "HSE06-D3(BJ)": 0.1, "rev-vdW-DF2": 2.5, "RPBE": 1.1, "ωB97M-V on a cluster": -1.8}, "spread_in_decades": 4.3}]}, {"of": "Backwards from the path's end over the saddle. The molecule can desorb instead, so this doesn't rank gases by how readily they react.", "rates": [{"celsius": 100, "log10_per_second": {"r²SCAN+rVV10": 5.6, "CCSD(T) on a cluster": 1.5, "HSE06-D3(BJ)": 4.1, "rev-vdW-DF2": 5.9, "RPBE": null, "ωB97M-V on a cluster": 2.1}, "spread_in_decades": 4.4}, {"celsius": 200, "log10_per_second": {"r²SCAN+rVV10": 7.0, "CCSD(T) on a cluster": 3.8, "HSE06-D3(BJ)": 5.8, "rev-vdW-DF2": 7.3, "RPBE": null, "ωB97M-V on a cluster": 4.2}, "spread_in_decades": 3.5}, {"celsius": 300, "log10_per_second": {"r²SCAN+rVV10": 8.0, "CCSD(T) on a cluster": 5.3, "HSE06-D3(BJ)": 7.0, "rev-vdW-DF2": 8.2, "RPBE": null, "ωB97M-V on a cluster": 5.7}, "spread_in_decades": 2.9}, {"celsius": 400, "log10_per_second": {"r²SCAN+rVV10": 8.6, "CCSD(T) on a cluster": 6.4, "HSE06-D3(BJ)": 7.8, "rev-vdW-DF2": 8.8, "RPBE": null, "ωB97M-V on a cluster": 6.7}, "spread_in_decades": 2.4}]}]}, "notes": ["A separate search over sites and conformers found no product of this equation alone that lies more than 0.05 eV below this path's.", "HSE06-D3(BJ)'s exact exchange is on VASP's coarser grid (PRECFOCK = Fast). "], "states": {"about": "All of these are r²SCAN+rVV10's, unless a key names another method. An atom's number is its place in the cell, and a bonded neighbour is any atom within about 1.3 times the sum of the covalent radii, which at a saddle can be a mere contact. Energies count from the surface before the step, with any arriving gas far away. An imaginary wavenumber is from DFT's curvature along a direction that the optimiser's model gave, so its size is roughly a lower limit. Stiff vibrations are the harmonic ones above 1300 cm⁻¹, of the atoms around the reacting bonds alone. An atom's moment is that within its Voronoi cell. A slab's gap and edges are those of the whole thin slab at its k-points, surface states and underside included, so they aren't the material's own. Where a molecule has no bound empty level, its LUMO is a state of its box. The dipole is the whole cell's, and is positive where its positive end is on top. Bader's charges are from VASP's smooth valence density, in basins that critic2 found, and in tests lay up to 0.23 e from those of our DFT code (about 6% of Si's, and 10% of H's). ", "in_order": [{"state": "the surface before the step", "is": "a minimum", "lengths_Å": {"Si112–Cl115": 2.04}, "stiff_vibrations_per_cm": [2312], "bonded_neighbours_Å": {"Si112": "H113 1.46, O105 1.60, Cl115 2.04, Cl114 2.05", "Cl115": "Si112 2.04"}, "bader_charges_e": {"Si112": 2.92, "Cl115": -0.74}, "gap_eV": {"r²SCAN+rVV10": 6.71, "HSE06-D3(BJ)": 7.79}, "band_edges_from_the_vacuum_eV": {"r²SCAN+rVV10": {"highest_filled": -8.08, "lowest_empty": -1.37}, "HSE06-D3(BJ)": {"highest_filled": -9.0, "lowest_empty": -1.21}}, "dipole_e_Å": 0.06}, {"state": "the arriving gas", "is": "an atom of H", "bonded_neighbours_Å": {"H116": "none"}, "bader_charges_e": {"H116": 0.0}, "moments_muB": {"molecule": 1.0, "H116": 1.0}}, {"state": "the path's start", "is": "a minimum", "energy_eV": -0.07, "lengths_Å": {"H116–Cl115": 3.06, "Si112–Cl115": 2.04}, "stiff_vibrations_per_cm": [2312], "bonded_neighbours_Å": {"Si112": "H113 1.46, O105 1.60, Cl115 2.04, Cl114 2.05", "Cl115": "Si112 2.04", "H116": "none"}, "bader_charges_e": {"Si112": 2.92, "Cl115": -0.74, "H116": 0.01}, "moments_muB": {"cell": 1.0, "H116": 0.95}, "gap_eV": {"r²SCAN+rVV10": 4.98, "HSE06-D3(BJ)": 6.61}, "dipole_e_Å": 0.05}, {"state": "the saddle", "is": "a saddle", "energy_eV": 0.56, "lengths_Å": {"H116–Cl115": 1.49, "Si112–Cl115": 2.37}, "angles_deg": {"Si112–Cl115–H116": 169}, "imaginary_wavenumber_per_cm": 344, "stiff_vibrations_per_cm": [2238], "bonded_neighbours_Å": {"Si112": "H113 1.47, O105 1.61, Cl114 2.06, Cl115 2.37", "Cl115": "H116 1.49, Si112 2.37", "H116": "Cl115 1.49"}, "bader_charges_e": {"Si112": 2.53, "Cl115": -0.49, "H116": 0.13}, "moments_muB": {"cell": 1.0, "H116": 0.43, "Si112": 0.33}, "gap_eV": {"r²SCAN+rVV10": 2.18, "HSE06-D3(BJ)": 2.53}, "dipole_e_Å": 0.07}, {"state": "the path's end", "is": "a minimum", "energy_eV": -0.03, "lengths_Å": {"H116–Cl115": 1.3, "Si112–Cl115": 4.68}, "stiff_vibrations_per_cm": [2160, 2725], "bonded_neighbours_Å": {"Si112": "H113 1.49, O105 1.62, Cl114 2.08", "Cl115": "H116 1.30", "H116": "Cl115 1.30"}, "bader_charges_e": {"Si112": 2.18, "Cl115": -0.34, "H116": 0.34}, "moments_muB": {"cell": 1.0, "Si112": 0.65, "H113": 0.13}, "gap_eV": {"r²SCAN+rVV10": 2.51, "HSE06-D3(BJ)": 3.06}, "dipole_e_Å": -0.14}, {"state": "the surface after the step", "is": "a minimum", "stiff_vibrations_per_cm": [2166], "bonded_neighbours_Å": {"Si112": "H113 1.49, O105 1.62, Cl114 2.08"}, "bader_charges_e": {"Si112": 2.17}, "moments_muB": {"cell": 1.0, "Si112": 0.64, "H113": 0.12}, "gap_eV": {"r²SCAN+rVV10": 2.5, "HSE06-D3(BJ)": 3.05}, "band_edges_from_the_vacuum_eV": {"r²SCAN+rVV10": {"highest_filled": -5.74, "lowest_empty": -3.24}, "HSE06-D3(BJ)": {"highest_filled": -6.19, "lowest_empty": -3.15}}, "dipole_e_Å": 0.0}, {"state": "the leaving gas", "is": "a molecule of HCl", "lengths_Å": {"H116–Cl115": 1.28}, "stiff_vibrations_per_cm": [2973], "bonded_neighbours_Å": {"Cl115": "H116 1.28", "H116": "Cl115 1.28"}, "bader_charges_e": {"Cl115": -0.29, "H116": 0.29}, "homo_lumo_gap_eV": {"r²SCAN+rVV10": 7.79, "HSE06-D3(BJ)": 8.3}}]}, "structures": {"about": "Positions in Å of the reacting groups and the atoms that hold them, with the vacuum along +z. The slab is periodic in its plane, so two bonded atoms may be printed a cell apart. The minima and saddles are r²SCAN+rVV10's.", "the path's start": "O105 4.92 11.63 14.21; Si112 4.49 11.75 15.75; H113 5.65 11.72 16.64; Cl114 3.47 13.50 16.06; Cl115 3.27 10.19 16.24; H116 2.55 7.48 15.03", "the saddle": "O105 4.93 11.62 14.22; Si112 4.35 11.61 15.71; H113 5.44 11.46 16.69; Cl114 3.35 13.36 16.12; Cl115 2.99 9.69 15.97; H116 2.35 8.34 16.01", "the path's end": "O105 4.94 11.63 14.22; Si112 4.01 11.29 15.50; H113 4.90 10.84 16.60; Cl114 3.11 13.04 16.17; Cl115 0.09 8.72 15.44; H116 0.55 7.99 14.47"}, "run_times": ["search for the lowest product with the learned potential PET-MAD and D3(BJ), 2 runs (116 to 117 atoms): 518 to 539 s each on 16 vCPUs (AMD EPYC).", "first guesses at the step's saddles with the learned potential PET-MAD and D3(BJ) (117 atoms): 794 s on 16 vCPUs (AMD EPYC).", "relaxations with a learned potential, and not DFT (115 atoms): 37 s on one shared H100.", "checks of the proposed structures with the learned potential PET-MAD and D3(BJ) (117 atoms): 44 s on 8 vCPUs (AMD EPYC).", "single points of a molecule or a capped cluster in HSE06-D3(BJ), ωB97M-V, r²SCAN+rVV10, in a triple-zeta basis, in PySCF, 7 runs (1 to 7 atoms): 4 to 96 s each on 8 vCPUs (AMD EPYC, Intel Xeon).", "CCSD(T) of a molecule or a capped cluster in a triple-zeta basis, with MP2 in a quadruple-zeta one, in PySCF, 4 runs (1 to 6 atoms): 3 to 62 s each on 8 vCPUs (AMD EPYC, Intel Xeon).", "CCSD(T) of a molecule or a capped cluster in a triple-zeta basis, with MP2 in a quadruple-zeta one, in PySCF, 3 runs (7 atoms): 83 to 129 s each on 16 vCPUs (AMD EPYC)."]}